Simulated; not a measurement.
{"formula": "Hf6Fe5Co", "space_group": "Immm", "property": "Bader charges", "method": {"name": "r²SCAN, with Bader's analysis of the density", "program": "our DFT code", "known_error": "In our tests on over 100 crystals, our DFT code's and VASP's mean charges of an element differed by 0.01 e in the median, and by about 0.3 e at most, in perchlorates, where our DFT code's match a calculation with all the electrons."}, "notes": ["A Bader charge is not an oxidation state: in a salt it's usually smaller, and in an alloy it also counts how the atoms share the space.", "Our own script averages the atoms' charges, and gives any maximum of the density on a bond between two like atoms of a non-metal or metalloid to those atoms.", "Electrons between the atoms, as in an electride, count as an atom's unless the density has a maximum there.", "The values leave out spin–orbit coupling.", "The remaining notes are on the crystal's structure and ground state.", "r²SCAN puts the magnetic metals Cr, Fe and Co too low in energy beside many of their compounds, so one that has been made can seem unstable, most of all where that element is among its competing phases.", "r²SCAN can give a metal moments that are too large, or that the real one lacks, and can choose the wrong order."], "structure": {"cell": {"a": 4.463, "b": 6.218, "c": 13.394}, "sites": [["Hf", "4g", 0, 0.2483, 0], ["Hf", "8l", 0, 0.2507, 0.3325], ["Fe", "2b", 0, 0.5, 0.5], ["Fe", "4i", 0, 0, 0.1657], ["Fe", "4j", 0.5, 0, 0.3328], ["Co", "2c", 0.5, 0.5, 0]], "relaxed_in": "r²SCAN", "starting_structure": "a calculated one from the Alexandria database"}, "values": {"mean_charges_e": {"Hf": 1.29, "Fe": -1.3, "Co": -1.26}, "mean_basin_volumes_Å3": {"Hf": 13.9, "Fe": 17.1, "Co": 17.0}}, "ground_state": {"method": "r²SCAN", "program": "our DFT code", "energy_above_hull_meV_per_atom": 48, "magnetic_order": "antiferromagnetic"}, "run_times": {"this_property": ["Our DFT code, r²SCAN single point with Bader charges (24 atoms, 240 k-points, spin-polarised): 2.1 min on 16 vCPUs (AMD EPYC)."]}}